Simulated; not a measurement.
{"material": "amorphous Zr₀.₉Ti₀.₁O₂ on Ge₇Sn", "family": "amorphous insulators on silicon, germanium and other cubic channels", "design": {"channel": "Ge7Sn", "host": "Zr", "guest": "Ti", "share": 0.1, "nitrogen": 0}, "what": "one cell of amorphous Zr₀.₉Ti₀.₁O₂", "formula": "Ti3Zr30O66", "method": "Quenched from the melt with the learned potential PET-MAD, which also gave the vibrations, and relaxed with its cell in r²SCAN (our DFT code). The gap with vibrations is from one snapshot, so its difference from the gap at rest is noisy. A gap is at Γ. It passes over one filled level for every 20 anions, and up to as many empty ones that are spread over fewer than ten atoms. The optical permittivity is from r²SCAN in VASP.", "check_against_measurements": {"summary": "This method failed its check, against internal photoemission from one group on 12 channels and photoemission from seven groups on silicon. Between channels, a change in the insulator's conduction edge over the channel's valence edge was 0.68 eV off (root mean square), where 0.5 was allowed and predicting no change gives 0.70. A change of insulator was 0.69 eV off for electrons, against 0.64, and 0.87 for holes, against 0.92. Without silica, both were about twice as far off as predicting no change. Against internal photoemission, the conduction edges of insulators other than silica lay 0.5 eV too low on silicon, on average, and 0.5 eV too high on germanium. Barriers for holes were 0.7 eV too high on average, and Al₂O₃'s and HfO₂'s on silicon 0.9 to 2.3 eV too high. Nine of the alloy channels weren't compared, SiGe among them. The channel's gap, which the barrier for electrons subtracts, is unchecked, as are the density, the permittivity and the bonds.", "properties": {}}, "caveats": ["By our own rule, a cell is partly crystallised if its cations' strongest Bragg peak is over half a perfect crystal's. Glassy ones have 0.15 to 0.4 of it, and some lie between.", "The hybrid's gaps of these glasses can miss those of real films by about 2 eV either way. Silica's is 9.9 eV against a measured 8.9 (Afanas'ev and Stesmans, 2000)."], "quench_ps": 13.8, "partly_crystallised": false, "density_g_cm3": 5.086, "optical_permittivity_zz": 4.576, "gap_ev": {"r2scan": 4.008, "hse06": 5.218, "dielectric_dependent_pbe0": 5.678, "dielectric_dependent_pbe0_with_vibrations": 5.537}, "cations": {"Ti": {"anions_around": 6.0, "median_bond_angstrom": 1.928}, "Zr": {"anions_around": 6.5, "median_bond_angstrom": 2.13}}, "largest_force_left_ev_angstrom": 0.026, "structure_from_learned_potential": {"lattice_angstrom": [[10.867, 0.0, 0.0], [0.0, 10.867, 0.0], [0.0, 0.0, 10.867]], "sites_fractional": [["Ti", 0.538, 0.8831, 0.8479], ["O", 0.4531, 0.0194, 0.4403], ["O", 0.2179, 0.0514, 0.1254], ["O", 0.8992, 0.1229, 0.5108], ["Zr", 0.1985, 0.5069, 0.5989], ["Zr", 0.7593, 0.0723, 0.3876], ["Zr", 0.1149, 0.218, 0.044], ["Zr", 0.5065, 0.5865, 0.8368], ["O", 0.9474, 0.3434, 0.1989], ["O", 0.8407, 0.7294, 0.4832], ["O", 0.9272, 0.2541, 0.9716], ["Zr", 0.9711, 0.4066, 0.8376], ["O", 0.1735, 0.0471, 0.4194], ["O", 0.1768, 0.5096, 0.3056], ["O", 0.8963, 0.9474, 0.3459], ["Zr", 0.5352, 0.868, 0.3598], ["Zr", 0.0076, 0.4418, 0.3668], ["O", 0.798, 0.1154, 0.7613], ["Zr", 0.4384, 0.3455, 0.672], ["O", 0.572, 0.4343, 0.5621], ["O", 0.613, 0.6397, 0.6985], ["O", 0.117, 0.0782, 0.6409], ["O", 0.7426, 0.0813, 0.0382], ["O", 0.885, 0.5485, 0.9626], ["O", 0.7213, 0.3263, 0.047], ["Zr", 0.9802, 0.0584, 0.775], ["O", 0.6483, 0.9849, 0.2574], ["O", 0.8319, 0.3842, 0.4671], ["Zr", 0.2331, 0.7284, 0.8598], ["Zr", 0.7037, 0.7698, 0.6072], ["Ti", 0.4579, 0.5823, 0.5168], ["O", 0.2439, 0.3463, 0.694], ["O", 0.3083, 0.6519, 0.4721], ["O", 0.3517, 0.8589, 0.2986], ["Zr", 0.5721, 0.2417, 0.1476], ["Zr", 0.8737, 0.7421, 0.9186], ["O", 0.3408, 0.4175, 0.4945], ["Zr", 0.6886, 0.898, 0.0937], ["O", 0.0692, 0.7387, 0.9487], ["O", 0.3144, 0.5747, 0.9213], ["Zr", 0.211, 0.2085, 0.5492], ["O", 0.6981, 0.817, 0.9198], ["O", 0.0971, 0.7988, 0.2026], ["O", 0.9181, 0.5812, 0.2582], ["O", 0.5569, 0.7262, 0.4828], ["Zr", 0.6935, 0.224, 0.8782], ["Zr", 0.8349, 0.4705, 0.1227], ["O", 0.235, 0.3283, 0.1454], ["O", 0.0707, 0.799, 0.4396], ["O", 0.8507, 0.7993, 0.1207], ["O", 0.9704, 0.8999, 0.6549], ["O", 0.9829, 0.2592, 0.7177], ["Zr", 0.9324, 0.7663, 0.3027], ["O", 0.4462, 0.0161, 0.8025], ["O", 0.4399, 0.1079, 0.1665], ["Zr", 0.3143, 0.054, 0.2983], ["Zr", 0.3373, 0.3928, 0.2984], ["O", 0.2533, 0.8926, 0.9524], ["O", 0.0368, 0.5263, 0.7188], ["O", 0.6875, 0.484, 0.2362], ["O", 0.7417, 0.2135, 0.2579], ["O", 0.5951, 0.5891, 0.9979], ["O", 0.2899, 0.2164, 0.9405], ["O", 0.1237, 0.3869, 0.9455], ["O", 0.5997, 0.7612, 0.2095], ["O", 0.4685, 0.4006, 0.8513], ["Zr", 0.3744, 0.0585, 0.9877], ["O", 0.6693, 0.9402, 0.4902], ["Zr", 0.2352, 0.7033, 0.3025], ["Ti", 0.8538, 0.1869, 0.1142], ["O", 0.8478, 0.7105, 0.7357], ["Zr", 0.6465, 0.3845, 0.4003], ["O", 0.2832, 0.2285, 0.3632], ["Zr", 0.0851, 0.9202, 0.0378], ["O", 0.0993, 0.08, 0.915], ["O", 0.4971, 0.5208, 0.355], ["O", 0.9361, 0.9221, 0.9118], ["Zr", 0.5447, 0.0683, 0.6097], ["O", 0.6276, 0.9148, 0.7036], ["O", 0.1001, 0.3476, 0.496], ["Zr", 0.3181, 0.3953, 0.9822], ["O", 0.7816, 0.3676, 0.7813], ["O", 0.3532, 0.6271, 0.1871], ["O", 0.5167, 0.927, 0.0148], ["O", 0.4564, 0.4017, 0.1241], ["O", 0.6672, 0.1916, 0.5075], ["O", 0.5859, 0.2215, 0.7212], ["O", 0.4271, 0.7604, 0.8264], ["Zr", 0.9943, 0.7068, 0.6143], ["O", 0.174, 0.7086, 0.6871], ["O", 0.3888, 0.1769, 0.6032], ["Zr", 0.5342, 0.5902, 0.1697], ["O", 0.3841, 0.5465, 0.6753], ["O", 0.045, 0.5746, 0.4929], ["Zr", 0.8206, 0.2663, 0.6212], ["O", 0.5326, 0.1862, 0.9707], ["O", 0.5144, 0.2856, 0.3222], ["Zr", 0.0255, 0.9775, 0.4932], ["O", 0.9852, 0.0897, 0.1375]]}, "structure_after_r2scan": {"lattice_angstrom": [[10.906, -0.002, -0.274], [-0.002, 10.991, 0.16], [-0.274, 0.16, 10.73]], "sites_fractional": [["Ti", 0.5387, 0.8796, 0.8476], ["O", 0.4548, 0.0182, 0.4392], ["O", 0.2187, 0.0414, 0.1219], ["O", 0.8946, 0.1129, 0.5247], ["Zr", 0.2004, 0.5075, 0.5959], ["Zr", 0.7552, 0.0677, 0.3918], ["Zr", 0.1144, 0.2135, 0.0385], ["Zr", 0.5173, 0.5795, 0.8411], ["O", 0.9209, 0.3655, 0.2021], ["O", 0.8386, 0.7305, 0.4842], ["O", 0.9263, 0.2608, 0.977], ["Zr", 0.9646, 0.4116, 0.8358], ["O", 0.1776, 0.0481, 0.4241], ["O", 0.1727, 0.5091, 0.2955], ["O", 0.8929, 0.9507, 0.3437], ["Zr", 0.5332, 0.8656, 0.3548], ["Zr", 0.9994, 0.4508, 0.3621], ["O", 0.7994, 0.1122, 0.7683], ["Zr", 0.4433, 0.3431, 0.6717], ["O", 0.5737, 0.433, 0.5626], ["O", 0.623, 0.6371, 0.711], ["O", 0.1181, 0.0845, 0.6424], ["O", 0.7591, 0.0836, 0.0467], ["O", 0.8857, 0.5522, 0.958], ["O", 0.7156, 0.3299, 0.0464], ["Zr", 0.9786, 0.0549, 0.7678], ["O", 0.6416, 0.9858, 0.2552], ["O", 0.8292, 0.3807, 0.4691], ["Zr", 0.2415, 0.7215, 0.8608], ["Zr", 0.7038, 0.7672, 0.6084], ["Ti", 0.4561, 0.5776, 0.5134], ["O", 0.2522, 0.3486, 0.6979], ["O", 0.3042, 0.6472, 0.4703], ["O", 0.3486, 0.8602, 0.2995], ["Zr", 0.5665, 0.2454, 0.1483], ["Zr", 0.8746, 0.7444, 0.9212], ["O", 0.339, 0.4164, 0.4941], ["Zr", 0.6963, 0.9079, 0.0959], ["O", 0.0792, 0.7336, 0.9453], ["O", 0.325, 0.5671, 0.919], ["Zr", 0.21, 0.2127, 0.548], ["O", 0.7013, 0.8221, 0.9215], ["O", 0.0938, 0.7989, 0.2017], ["O", 0.9023, 0.5906, 0.2564], ["O", 0.5543, 0.7199, 0.4818], ["Zr", 0.6984, 0.2185, 0.8847], ["Zr", 0.8058, 0.489, 0.114], ["O", 0.237, 0.3237, 0.1362], ["O", 0.0686, 0.8051, 0.4449], ["O", 0.8499, 0.8, 0.1224], ["O", 0.985, 0.8961, 0.6575], ["O", 0.9807, 0.261, 0.7211], ["Zr", 0.9303, 0.7682, 0.307], ["O", 0.4468, 0.0127, 0.7975], ["O", 0.4359, 0.1107, 0.1671], ["Zr", 0.312, 0.0569, 0.3009], ["Zr", 0.3306, 0.391, 0.2927], ["O", 0.2607, 0.8903, 0.9438], ["O", 0.0296, 0.5265, 0.7097], ["O", 0.6754, 0.4833, 0.2436], ["O", 0.7339, 0.2142, 0.2632], ["O", 0.6181, 0.5813, 0.0102], ["O", 0.2908, 0.2078, 0.9348], ["O", 0.125, 0.3823, 0.9335], ["O", 0.5991, 0.7598, 0.212], ["O", 0.4784, 0.3962, 0.8533], ["Zr", 0.3789, 0.0547, 0.9859], ["O", 0.671, 0.932, 0.4885], ["Zr", 0.2344, 0.7012, 0.2953], ["Ti", 0.8602, 0.2065, 0.1285], ["O", 0.8524, 0.7184, 0.7358], ["Zr", 0.6425, 0.3801, 0.4023], ["O", 0.2769, 0.2297, 0.3616], ["Zr", 0.101, 0.9088, 0.03], ["O", 0.0922, 0.0771, 0.9171], ["O", 0.4851, 0.5192, 0.3497], ["O", 0.9427, 0.9167, 0.9115], ["Zr", 0.5409, 0.067, 0.6114], ["O", 0.6205, 0.9076, 0.7003], ["O", 0.0996, 0.355, 0.4951], ["Zr", 0.3172, 0.3861, 0.9682], ["O", 0.7789, 0.3631, 0.7801], ["O", 0.3483, 0.642, 0.1754], ["O", 0.5226, 0.9261, 0.0151], ["O", 0.4514, 0.4066, 0.1183], ["O", 0.6644, 0.1867, 0.5084], ["O", 0.5872, 0.2163, 0.7234], ["O", 0.4342, 0.7517, 0.8338], ["Zr", 0.9966, 0.706, 0.614], ["O", 0.1819, 0.6958, 0.6865], ["O", 0.3885, 0.1782, 0.6005], ["Zr", 0.5269, 0.5943, 0.1709], ["O", 0.3943, 0.5439, 0.6739], ["O", 0.0465, 0.5835, 0.4821], ["Zr", 0.8173, 0.263, 0.6243], ["O", 0.538, 0.1783, 0.9728], ["O", 0.5072, 0.2854, 0.3219], ["Zr", 0.0299, 0.98, 0.4935], ["O", 0.001, 0.1343, 0.1723]]}, "run_times": ["r²SCAN and HSE06 on the channel's crystal in our DFT code (8 atoms): 55 s on 16 vCPUs (Intel Xeon).", "melt, quench and vibrations of the glass with PET-MAD, 6 runs (99 atoms): 1,673 to 2,534 s each on 4 vCPUs (AMD EPYC, Intel Xeon).", "r²SCAN relaxation of the glass in our DFT code, 6 runs (99 atoms): 88 to 442 s each on 16 vCPUs (AMD EPYC, Intel Xeon).", "levels of the glass in our DFT code, once with HSE06 and twice with dielectric-dependent PBE0, 6 runs (99 atoms): 208 to 513 s each on 16 vCPUs (AMD EPYC, Intel Xeon).", "melt and quench of the insulator on the channel with PET-MAD, 10 runs (230 atoms): 555 to 1,229 s each on 16 vCPUs (AMD EPYC, Intel Xeon).", "r²SCAN relaxation of the stack in our DFT code, 10 runs (230 atoms): 255 to 760 s each on 16 vCPUs (AMD EPYC, Intel Xeon)."]}